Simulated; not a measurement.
{"property": "binding of a point defect to a dislocation", "host": "AlAs", "host_structure": "zinc-blende", "dislocation": "30° Shockley partial", "burgers_vector": "1/6⟨112⟩, 2.32 Å long", "line": "⟨110⟩", "glide_plane": "{111}", "core": "As core", "form": "glide set, with its core atoms paired along the line", "defect": "N in place of As", "series": ["Substitutes for As, and its vacancy, at the 30° Shockley partial (As core) in AlAs, by defect", "N in place of As at the dislocations of AlAs, by dislocation"], "definition": "The defect's energy in the perfect crystal less that at its best place found at the core, each over the same cell without it, so that a positive value means attraction. The defect is defined by the atoms added and removed, and may take any shape. The main value has the Fermi level at the middle of each method's own gap, and on each side the charge that HSE06 makes stable there, among those found. The cores' own bands keep their filling.", "cell": "A periodic cell of 576 atoms, 16.1 Å long along the line, has two straight dislocations of opposite sign, joined by a ribbon of intrinsic stacking fault. Each lies 19 Å from the nearest other, and the cell was strained to cancel its mean stress, except along the line. The two cores are chemically unlike, and can carry opposite charges, which shifts each one's electrostatic potential. One dislocation takes the defect.", "method": "Plane-wave PAW DFT in our DFT code, at 0 K, with no vibrations or spin–orbit coupling. Every run has a cutoff of 330 eV (the middle of its fade, and below the program's default for many elements), with our DFT code's larger frozen core for As, and Gaussian smearing of 0.01 eV. r²SCAN relaxed the structures, at its own lattice. The values in HSE06 and a dielectric-dependent r²SCAN hybrid (12.1% exact exchange, which is 1/ε∞ in r²SCAN) are single points on those. Each supercell's energy follows our DFT code's search for lower electronic states, magnetic ones included. The reference is a perfect supercell of 576 atoms with the same length along the line. Forces are under 0.02 eV/Å, at the k-point (¼, ¼, ¼). Charged cells have Kumagai and Oba's correction, with r²SCAN's static permittivity (a mean of 10.3), and the two cells are aligned by the potential at the atoms farthest from the cores. A charge counts only where our own test finds its carriers bound to the defect, and not spread through the cell or along a core. A carrier that only a hybrid's own relaxation would trap is missed.", "search": "At the core the learned potential PET-MAD made 62 relaxations, from unlike sites and from random leaps. At each charge of the main search another learned potential relaxed 41 starts. DFT relaxed 21 structures: the lowest of those and some sites picked for their strain or bonding, and at other charges its own lowest and some with a bond opened. The perfect crystal was searched likewise, with 4 in DFT.", "known_errors": "This kind of calculation missed its small check against measurements. In Si, r²SCAN binds neutral O 44% and neutral B 90% more strongly than measured, and neutral Au 53% more weakly, though measurements average over sites. A weaker check of sites, mostly against images of nitride alloys, passed with 9 of 10: in eight cases in GaN, AlN and diamond (four from one experiment) r²SCAN puts the solute on the observed side of the core, as its size alone would, and in GaN it picks the dislocation that gathers more Al, but not the one that gathers more Mg. Binding energies in other hosts, and the charge levels, are unchecked. In 15 repeats, a cell with 1.8 times the atoms changed r²SCAN's binding by 0.025 eV (3%) on average, and by up to 0.08 eV (20%) for a charged dopant in GaAs. In 5, a longer line changed it by 0.016 eV (1%) on average. In 29 random cases, two searches from different seeds, one twice as wide and neither with exchanges of atoms, gave main values within 0.05 eV in 25. For a vacancy and an interstitial in SiC they differed by 0.6 and 0.7 eV (19 and 66%). In 6 cases the energy at some charge differed by over 0.1 eV, so the other charges and the levels are less sure. On 67 bindings in 14 semiconductors, r²SCAN in VASP differed by 0.024 eV (2%) on average, and at most by 0.18 eV (43%), for Cu in InP. That leaves out five in which VASP ended in another spin state, and those in which it gave no value. In 58 tests of r²SCAN, PBEsol and RPBE on small cells, these settings gave forces within 0.5% of those at 600 eV with the default cores.", "doubts": ["A charged defect's binding here includes the electrostatic potential of a charged line, which depends on the distance to the other core, and in a real crystal on its screening."], "charge": {"at_the_core": -2, "in_the_perfect_crystal": 0}, "binding_energy_eV": {"r²SCAN": 1.08, "HSE06": 0.78, "dielectric-dependent r²SCAN hybrid": 1.04}, "agreement": "All find attraction. They span 0.30 eV, or 31% of their mean size.", "by_charge": {"+2": {"r²SCAN at the core": "changes the other dislocation's bonds, probably by passing carriers to it", "r²SCAN in the perfect crystal": "leaves holes in a band"}, "0": {"r²SCAN at the core": "4 Al at 1.97–2.01 Å, 0.0 μB", "r²SCAN in the perfect crystal": "4 Al at 2.02–2.03 Å, 0.0 μB", "binding_eV": {"r²SCAN": 0.73, "HSE06": 0.73}}, "−1": {"r²SCAN at the core": "4 Al at 1.97–2.01 Å, 1.0 μB", "r²SCAN in the perfect crystal": "not calculated"}, "−2": {"r²SCAN at the core": "3 Al at 1.84–1.85 Å, 0.0 μB", "r²SCAN in the perfect crystal": "leaves electrons in a band"}}, "charge_levels": {"about": "Transitions between the charges that count, in eV above the perfect crystal's valence edge, so with no shallow, hydrogen-like ones. HSE06 has only the charges that r²SCAN makes stable, or nearly so, in or near its gap, at the core or in the crystal. The core's are given only within the window in which the clean core stays neutral, as judged by the clean array's bands and by opening a bond to trap two carriers.", "r²SCAN": {"crystal's_gap": 1.81, "in_the_perfect_crystal": "none found", "window": [0.69, 1.05], "at_the_core": {"0/−2": 0.73}, "binding_eV_with_the_Fermi_level_at_the_window's_ends": [0.73, 1.37]}, "HSE06": {"crystal's_gap": 2.09, "in_the_perfect_crystal": "none found", "window": [0.68, 1.34], "at_the_core": {"0/−2": 1.02}, "binding_eV_with_the_Fermi_level_at_the_window's_ends": [0.73, 1.38]}}, "by_place": {"about": "r²SCAN's binding at each unlike place that it relaxed, with the charge 0 there and in the perfect crystal. It leaves out 3 where the defect didn't hold that charge or the other dislocation changed, which may be lower.", "columns": ["x from the core's middle (Å)", "y", "the clean site's volume (% over the crystal's)", "nearest atoms", "binding (eV)"], "rows": [[1.0, -4.2, -5.0, "4 Al at 1.97–2.01 Å", 0.73], [-3.6, -0.7, -4.1, "4 Al at 1.97–2.03 Å", 0.47], [3.2, -0.8, -4.3, "4 Al at 1.98–2.03 Å", 0.45], [9.7, 9.1, 0.0, "4 Al at 2.02–2.03 Å", -0.01, "between the dislocations"], [-2.0, 2.5, 6.2, "4 Al at 2.04–2.07 Å", -0.6]]}, "structures_in_r²SCAN": {"about": "Of the main states. Atoms are given in Å from the guest, with z along the line, and at the core y normal to {111}. The crystal's nearest neighbours are 2.46 Å apart. A Löwdin charge depends on its basis, and suits only a comparison of the two places.", "clean_core": {"period_ang": 8.03, "in_8.03_ang_of_line": {"rings_of_3_4_5_or_7_atoms": {"5": 3}, "atoms_without_their_four_usual_neighbours": {"As bonded to 3 Al and 1 As": 2}}, "shortest_and_longest_bonds_ang": {"Al–As": [2.41, 2.55], "As–As": [2.53, 2.53]}, "least_and_greatest_bond_angle_deg": [91, 125]}, "at_the_core": {"ang_from_the_core's_middle": 1.0, "side": "the extra half-plane's (compressed)", "clean_site's_Voronoi_volume_percent_over_the_crystal's": 5.5, "clean_site's_neighbours": {"Al": 3, "As": 1}, "electron's_potential_energy_at_the_clean_site_over_the_far_atoms'_eV": -0.8, "nearest_atoms": "3 Al at 1.84–1.85 Å", "ang_off_its_site": 0.75, "host_atoms_that_moved_over_0.3_bonds": 1, "Lowdin_charge_e": -1.03, "moment_added_to_the_cell_muB": 0.0, "charge_correction_eV": 0.28, "atoms": ["N 0.00 0.00 0.00", "Al -1.61 0.82 0.31", "Al 1.62 0.81 -0.33", "Al -0.03 -1.85 0.00", "As 3.11 0.21 1.63", "As -3.12 0.21 -1.63", "As 1.04 -2.97 1.96", "As 1.04 -2.95 -2.02", "As -2.24 -3.00 0.19", "As -1.69 3.35 0.78", "As 1.76 3.31 -0.82", "As -3.08 0.23 2.32", "As 3.11 0.23 -2.33", "Al -2.01 0.99 -3.69", "Al 2.07 1.00 3.74", "Al 3.35 -2.23 1.80", "Al 0.60 4.24 1.10"]}, "in_the_perfect_crystal": {"nearest_atoms": "4 Al at 2.02–2.03 Å", "ang_off_its_site": 0.0, "host_atoms_that_moved_over_0.3_bonds": 0, "Lowdin_charge_e": -0.94, "moment_added_to_the_cell_muB": 0.0, "relaxation_volume_from_the_cell's_pressure_ang3": -34.7, "atoms": ["N 0.00 0.00 0.00", "Al 0.00 -2.02 0.00", "Al 1.91 0.67 0.00", "Al -0.95 0.67 1.66", "Al -0.95 0.67 -1.66", "As 3.36 0.00 -1.94", "As 1.11 -3.17 -1.94", "As -1.12 3.16 -1.95", "As 3.36 0.00 1.94", "As 1.11 -3.17 1.94", "As -1.12 3.16 1.95", "As -3.35 0.00 -1.95", "As -3.35 0.00 1.95", "As 2.24 3.16 0.00", "As -2.23 -3.17 0.00", "As -0.01 0.00 -3.90", "As -0.01 0.00 3.90"]}}, "run_times": ["r²SCAN relaxation of the host alone in the dipole's cell, with a search for lower electronic states, in our DFT code (576 atoms): 28 s on one H100.", "a search of a defect's sites and shapes, with the learned potential PET-MAD, 2 runs (576 atoms): 179 to 188 s each on 16 vCPUs (AMD EPYC, Intel Xeon).", "r²SCAN relaxation of the defect in the dipole's cell, with a search for lower electronic states, in our DFT code, 21 runs (576 atoms): 28 to 154 s each on one H100.", "relaxations with a learned potential, and not DFT, 7 runs (576 atoms): 4 to 9 s each on one shared H100.", "r²SCAN relaxation of the host after the guest has left, in the dipole's cell, with a search for lower electronic states, in our DFT code, 2 runs (576 atoms): 38 to 45 s each on one H100.", "HSE06 single point of the defect in the dipole's cell, with a search for lower electronic states, in our DFT code, 2 runs (576 atoms): 52 to 54 s each on one H100.", "HSE06 single point of the host alone in the dipole's cell, with a search for lower electronic states, in our DFT code (576 atoms): 48 s on one H100.", "r²SCAN relaxation of carriers that the clean core traps, in the dipole's cell, with a search for lower electronic states, in our DFT code, 2 runs (576 atoms): 32 to 42 s each on one H100.", "HSE06 single point of carriers that the clean core traps, in the dipole's cell, with a search for lower electronic states, in our DFT code (576 atoms): 60 s on one H100.", "dielectric-dependent r²SCAN hybrid single point of the defect in the dipole's cell, with a search for lower electronic states, in our DFT code (576 atoms): 72 s on one H100.", "dielectric-dependent r²SCAN hybrid single point of the host alone in the dipole's cell, with a search for lower electronic states, in our DFT code (576 atoms): 67 s on one H100.", "r²SCAN relaxation of the host alone in the perfect supercell, with a search for lower electronic states, in our DFT code (576 atoms): 24 s on one H100.", "r²SCAN relaxation of the defect in the perfect supercell, with a search for lower electronic states, in our DFT code, 4 runs (576 atoms): 28 to 41 s each on one H100.", "HSE06 single point of the defect in the perfect supercell, with a search for lower electronic states, in our DFT code (576 atoms): 51 s on one H100.", "HSE06 single point of the host alone in the perfect supercell, with a search for lower electronic states, in our DFT code (576 atoms): 50 s on one H100.", "dielectric-dependent r²SCAN hybrid single point of the defect in the perfect supercell, with a search for lower electronic states, in our DFT code (576 atoms): 73 s on one H100.", "dielectric-dependent r²SCAN hybrid single point of the host alone in the perfect supercell, with a search for lower electronic states, in our DFT code (576 atoms): 72 s on one H100."]}